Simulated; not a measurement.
{"formula": "FeV2O4", "space_group": "I4_1/a", "property": "quasiparticle band gap", "method": {"name": "G₀W₀ from r²SCAN, without phonons or spin–orbit coupling", "program": "VASP 6.6.1", "known_error": "In our tests on 16 magnetic insulators of 3d metals, G₀W₀ from r²SCAN missed the measured gap, mostly an optical one, by 0.35 eV on average and by 1.1 at worst, and was usually too narrow, but in one more, which r²SCAN leaves nearly without a gap, it was 2.3 eV too narrow."}, "notes": ["The remaining notes are on the crystal's structure and ground state.", "A non-collinear magnetic order, of which none was calculated, may be lower.", "In our tests on oxides, the gap in r²SCAN with a U missed measured ones by 0.5 eV on average, and was about as often too wide as too narrow.", "r²SCAN+U can choose the wrong magnetic order, or give one to a crystal that really has none.", "With a U, an order of the d orbitals can distort a crystal far more than it really does."], "caution": "The crystal's structure or ground state is in some doubt; see the notes after the results.", "values": {"band_gap_eV": null}, "structure": {"origin_choice": 2, "cell": {"a": 5.997, "c": 8.474}, "sites": [["Fe", "4a", 0, 0.25, 0.125], ["V", "8d", 0, 0, 0.5], ["O", "16f", 0.0079, 0.0209, 0.7363]], "relaxed_in": "r²SCAN+U (U = 2.5 eV on Fe and 1 eV on V)", "starting_structure": "a measured one from the Crystallography Open Database"}, "ground_state": {"method": "r²SCAN+U", "program": "our DFT code", "energy_above_hull_meV_per_atom": 0, "band_gap_eV": 1.05, "magnetic_order": "ferrimagnetic"}, "notes_on_the_results": {"notes": ["G₀W₀ gives no result, since VASP's run in r²SCAN ended with no gap, and so would screen the crystal as a metal.", "The remaining notes are on the crystal's structure and ground state.", "The crystal's structure is within 0.1 Å of space group Fd-3m.", "The crystal's relaxation began in space group Fd-3m with 14 atoms in the primitive cell, and didn't keep that symmetry.", "The lowest calculated mixture of competing phases rests on the fitted energy of Fe, with which that metal's compounds are usually off by 0.1 eV for each of its atoms, and seldom by over 0.3. Alloys and other metal-rich compounds of Fe are left out in r²SCAN+U, and one of them might lower the mixture."]}, "run_times": {"this_property": ["VASP, ground state for G₀W₀, unfinished (14 atoms, 2×2×2 k-mesh): 2.8 min on 16 vCPUs (AMD EPYC)."]}}